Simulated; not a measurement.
{"formula": "Sc2RhIr", "space_group": "P4/mmm", "property": "Bader charges", "method": {"name": "r²SCAN, with Bader's analysis of the density", "program": "our DFT code", "known_error": "In our tests on over 100 crystals, our DFT code's and VASP's mean charges of an element differed by 0.01 e in the median, and by about 0.3 e at most, in perchlorates, where our DFT code's match a calculation with all the electrons."}, "notes": ["A Bader charge is not an oxidation state: in a salt it's usually smaller, and in an alloy it also counts how the atoms share the space.", "Our own script averages the atoms' charges, and gives any maximum of the density on a bond between two like atoms of a non-metal or metalloid to those atoms.", "Electrons between the atoms, as in an electride, count as an atom's unless the density has a maximum there.", "The values leave out spin–orbit coupling."], "structure": {"cell": {"a": 4.543, "c": 3.208}, "sites": [["Sc", "2e", 0, 0.5, 0.5], ["Rh", "1a", 0, 0, 0], ["Ir", "1c", 0.5, 0.5, 0]], "relaxed_in": "r²SCAN", "starting_structure": "a calculated one from the Open Quantum Materials Database"}, "values": {"mean_charges_e": {"Sc": 1.61, "Rh": -1.39, "Ir": -1.83}, "mean_basin_volumes_Å3": {"Sc": 9.7, "Rh": 22.0, "Ir": 24.8}}, "ground_state": {"method": "r²SCAN", "program": "our DFT code", "energy_above_hull_meV_per_atom": 7, "magnetic_order": "none"}, "notes_on_the_results": {"notes": ["The remaining notes are on the crystal's structure and ground state.", "The crystal lies 7 meV per atom above another structure of this formula, one from the Materials Project in space group Fm-3m."]}, "run_times": {"this_property": ["Our DFT code, r²SCAN single point with Bader charges (4 atoms, 3,146 k-points): 19 s on 4 vCPUs (AMD EPYC)."]}}